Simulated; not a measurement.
{"formula": "Ba2AgWO6", "space_group": "C2/m", "property": "refractive index and optical absorption", "method": {"name": "r²SCAN by independent particles, moved to HSE06's gap, without excitons, local fields, phonons or spin–orbit coupling", "program": "dft", "known_error": "We have no test on magnets, and in our tests on 54 other crystals with direct gaps over 1.2 eV, it missed the refractive index measured below the gap by 3% on average."}, "notes": ["The onsets share the error of HSE06's gap. We have no test on such magnets, and in our tests on 44 magnetic insulators of 3d metals HSE06 missed the measured gap by 0.7 eV on average.", "The remaining notes are on the crystal's structure and ground state.", "r²SCAN can choose the wrong magnetic order, or give one to a crystal that really has none."], "caution": "Some of these results are doubtful; see the notes after them.", "structure": {"cell": {"a": 10.542, "b": 5.727, "c": 5.769, "beta": 122.89}, "sites": [["Ag", "2a", 0, 0, 0], ["Ba", "4i", 0.2498, 0, 0.7443], ["W", "2d", 0, 0.5, 0.5], ["O", "4i", 0.2865, 0, 0.2437], ["O", "8j", 0.0236, 0.263, 0.2894]], "relaxed_in": "r²SCAN", "starting_structure": "a calculated one from the Alexandria database"}, "values": {"refractive_index_at_long_wavelengths": 2.75, "electronic_permittivity": 7.74, "refractive_index_at_589_nm": 3.35, "refractive_index_at_589_nm_by_polarisation": {"along b": 3.95, "along c": 4.04, "perpendicular to the bc plane": 2.06}, "birefringence_at_long_wavelengths": 0.948, "birefringence_at_589_nm": 1.982, "abbe_number": null, "onset_of_direct_absorption_at_1_per_μm_eV": 1.92, "onset_above_band_gap_eV": 0.05, "onset_of_direct_absorption_at_10_per_μm_eV": 1.93, "direct_absorption_at_589_nm_per_μm": 75, "efficiency_of_an_ideal_solar_cell_0.5_μm_thick_by_direct_absorption_percent": 23.9}, "ground_state": {"method": "r²SCAN", "program": "dft", "energy_above_hull_meV_per_atom": 42, "magnetic_order": "antiferromagnetic"}, "notes_on_the_results": {"notes": ["Every transition is moved up by 1.29 eV, which makes the least direct gap 1.92 eV, as in HSE06. The band gap in HSE06 is 1.87 eV, and without phonons nothing is absorbed between the two.", "The transition across r²SCAN's least direct gap is weak: its Kane energy 2|p|²/m is 0.29 eV, as a mean over polarisations. The first transition at that point whose mean Kane energy is 1 eV or more lies 2.90 eV higher. But absorption is strong just above that gap, so the transition across the least direct gap doesn't describe the edge.", "Up to 9 eV, the mean ε₂, smoothed by 0.1 eV, has peaks of 23 at 2.1 eV, 3.7 at 2.9 eV, 2.2 at 4.9 eV and 9.6 at 6.4 eV.", "Light of 589 nm lies above the direct gap, so the index there is the real part of a complex one, which we haven't tested and which can change fast with the wavelength. The mean index doesn't rise from 656 nm to 486, where it is 4.63 and 1.28, so it has no Abbe number.", "The mean indices, the absorption, its onsets and the efficiency are from n and k averaged over the three principal polarisations, whose permittivities are the eigenvalues of the complex tensor. The electronic permittivity is the mean of those eigenvalues in the static limit, and so needn't be the mean index squared. At 589 nm the three polarisations have indices of 2.06, 3.95 and 4.04, and coefficients 4πk/λ of 2.1, 116 and 108 per μm. Where the polarisations differ much, a real film or powder can be far from their mean, depending on its grains' size and orientation. Strong transitions at lower photon energies push at least one polarisation's ε₁ near or below zero there. Local fields and those transitions' lifetimes would move and weaken that resonance, so the values at this wavelength are only rough.", "Sunlight (AM1.5G) offers 17.6 mA/cm² above the band gap of 1.87 eV, of which a film 500 nm thick on a mirror, with no reflection at its front, absorbs 16.5. With only the radiative loss of a perfect absorber with that gap, a film's efficiency would be 23.9%. That is as uncertain as the absorption near the edge.", "The shift exceeds the gap that it corrects, so the strength of the absorption near the edge is uncertain. Where that absorption is strong, the index is uncertain too, even at long wavelengths. In a magnet one shift for all transitions is crude, and those within an ion's own shell, which colour many such crystals, are missing. If p, d or f levels of W form a band edge, spin–orbit coupling mixes them, which can brighten a weak or forbidden transition, though not one that parity forbids.", "The remaining notes are on the crystal's structure and ground state.", "Without a U, the gap in r²SCAN of a compound with moments on an open d shell can be several times too narrow."]}, "run_times": {"this_property": ["HSE06 single point with band energies (20 atoms, 24 k-points, bands at 8 k-points, spin-polarised): 77 s on 16 vCPUs (AMD EPYC).", "r²SCAN single point with independent-particle optics, 2 runs (20 atoms, 147 k-points, spin-polarised): 41 s (1 k-point for the optics, 57 empty bands) and 32 min (92 empty bands, k·p interpolation between the k-points) on 16 vCPUs (AMD EPYC).", "Together these used 9.0 vCPU-hours."]}}